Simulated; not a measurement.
{"formula": "La3NbO7", "space_group": "C222_1", "property": "surface energy and band edges", "of": {"face": "(0 0 1)", "terminations": ["La2O3, with O at 1.70 Å beneath it as cut", "O, with O at 0.09 Å and LaNb at 0.26 Å beneath it as cut"]}, "method": {"name": "r²SCAN on a slab, with HSE06 for the band edges that are marked so", "program": "dft", "known_error": "In our tests on ten faces, ionisation energies were on average 0.4 eV off in HSE06 and 0.8 in r²SCAN, and up to 1.1 and 1.7 too low (MgO), and seven faces' affinities 0.3 and 0.4 eV off on average, and up to 0.9 and 1.2; the surface energy is untested."}, "notes": ["The band edges are the crystal's own, and leave out the face's states in the gap, which either side may hold.", "The cut breaks 14.0 La–O (2.42 to 2.53 Å) and 2.3 Nb–O (2.04 Å) bonds per nm², for the two new faces together.", "The slab's two sides differ, so its energy and stress are their means, and any pair of numbers is in the order of the terminations.", "The slab is bare and stoichiometric. A learned potential (PET-OMat) chose its cut and starting positions, from which r²SCAN relaxed it, with its middle held. A reconstruction may have been missed.", "The remaining notes are on the crystal's structure and ground state.", "In a wide-gap oxide of Ti, V, Nb, Ta, Mo or W, the gap in r²SCAN is typically 0 to 15% below the measured edge of absorption, by our tests."], "caution": "Some of these results are doubtful; see the notes after them.", "structure": {"cell": {"a": 7.774, "b": 11.052, "c": 7.824}, "sites": [["La", "4a", 0.0198, 0, 0], ["La", "8c", 0.2339, 0.2672, 0.7556], ["Nb", "4a", 0.5009, 0, 0], ["O", "4b", 0, 0.1285, 0.25], ["O", "4b", 0, 0.552, 0.25], ["O", "4b", 0, 0.8655, 0.25], ["O", "8c", 0.1779, 0.3772, 0.0333], ["O", "8c", 0.1963, 0.38, 0.478]], "relaxed_in": "r²SCAN", "starting_structure": "a calculated one from the Alexandria database", "slab": {"atoms": 66, "thickness_A": 23.5, "surface_cell": {"a": 6.76, "b": 6.76, "gamma": 109.8}}}, "values": {"mean_surface_energy_J_per_m2": 1.0, "ionisation_energy_eV": [4.16, 5.97], "electron_affinity_eV": [0.66, 2.47], "ionisation_energy_hse06_eV": [4.78, 6.62], "electron_affinity_hse06_eV": [0.28, 2.13], "filled_surface_states_above_valence_top_eV": 0.12, "mean_tensile_surface_stress_averaged_over_directions_N_per_m": 0.3, "outer_atoms_move_out_from_slab_middle_A": [{"La": -0.18, "O": -0.11}, {"O": 0.28}]}, "ground_state": {"method": "r²SCAN", "program": "dft", "energy_above_hull_meV_per_atom": 8, "magnetic_order": "none"}, "notes_on_the_results": {"notes": ["Relaxing moves O atoms by up to 1.6 Å, so the values are of a face that has rearranged, and may no longer end as it was cut.", "The remaining notes are on the crystal's structure and ground state.", "The crystal lies 8 meV per atom above another structure of this formula, a measured one (COD 1001651) in space group Pnma."]}, "run_times": {"this_property": ["The learned potential PET-OMat, first guess at the structure, which DFT may not use (22 atoms): 9 s on 4 vCPUs (AMD EPYC).", "The learned potential PET-OMat, screening and relaxations of candidate slabs, 3 runs (at most 128 atoms): from 2.8 min (1 face) to 8.3 min (13 faces) on 16 vCPUs, summing to 15 min.", "r²SCAN relaxation in a fixed cell, 6 runs (cell with vacuum): from 40 s (44 atoms, 9 k-points, 7 steps) to 4.5 min (132 atoms, 6 k-points, 7 steps) on 16 vCPUs, summing to 9.6 min.", "r²SCAN single point, 10 runs (cell with vacuum): from 14 s (88 atoms, 2 k-points) to 2.8 min (132 atoms, 6 k-points) on 16 vCPUs, summing to 9.8 min.", "r²SCAN single point, 4 runs: from 29 s (22 atoms, 36 k-points) to 67 s (22 atoms, 48 k-points) on 4 vCPUs (Intel Xeon), summing to 2.7 min.", "r²SCAN single point with band energies, 3 runs (cell with vacuum): from 2.2 min (66 atoms, 9 k-points, bands at 20 k-points) to 5.5 min (132 atoms, 6 k-points, bands at 14 k-points) on 16 vCPUs (Intel Xeon), summing to 11 min.", "r²SCAN single point with band energies (22 atoms, 3×3×3 k-mesh, bands at 1 k-point): 31 s on 4 vCPUs (Intel Xeon).", "HSE06 single point with band energies (22 atoms, 3×3×3 k-mesh, bands at 5 k-points): 40 s on 16 vCPUs (Intel Xeon).", "HSE06 single point, 3 runs (cell with vacuum): from 30 s (44 atoms, 4 k-points) to 7.0 min (88 atoms, 2 k-points) on 16 vCPUs, summing to 8.8 min.", "Together these used 15 vCPU-hours.", "These runs were for 3 cuts of its faces together."]}}